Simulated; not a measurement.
{"formula": "TaRuAs", "space_group": "Pnma", "property": "electric field gradients and quadrupole couplings", "method": {"name": "r²SCAN", "program": "dft", "known_error": "In our tests on 74 crystals, 83 quadrupole couplings of various elements lay typically 10% from the measured ones, and within 25% four times in five, though small ones can be far off."}, "notes": ["The gradients are for atoms at rest. Vzz is the tensor's principal value of largest size. A coupling is the size of eQVzz/h, for the isotope's tabulated quadrupole moment Q (Stone, IAEA, INDC(NDS)-0833, 2021).", "Spin–orbit coupling is left out, which can move the gradients at and beside Ta. In our tests it moved some heavy elements' by next to nothing, and Bi's in Bi₂Se₃ by over half."], "caution": "Some of these results are doubtful; see the notes after them.", "structure": {"cell": {"a": 6.411, "b": 3.867, "c": 7.341}, "sites": [["Ta", "4c", 0.0247, 0.25, 0.1765], ["Ru", "4c", 0.1443, 0.25, 0.5631], ["As", "4c", 0.2629, 0.25, 0.8768]], "relaxed_in": "r²SCAN", "starting_structure": "a calculated one, made by putting other elements into a structure from the Materials Project or the Crystallography Open Database and relaxing it with the learned potential PET-OMat"}, "values": {"sites": {"Ta": {"Vzz_1e21_V_per_m2": -13.7, "asymmetry": 0.46, "isotope": "181Ta", "quadrupole_coupling_size_MHz": 1048, "highest_NQR_line_MHz": 220}, "Ru": {"Vzz_1e21_V_per_m2": 0.67, "asymmetry": 0.96, "isotope": "101Ru", "quadrupole_coupling_size_MHz": 7.47, "highest_NQR_line_MHz": 1.99}, "As": {"Vzz_1e21_V_per_m2": 1.76, "asymmetry": 0.28, "Vzz_axis": "towards a neighbouring Ta", "isotope": "75As", "quadrupole_coupling_size_MHz": 13.2, "highest_NQR_line_MHz": 6.69}}}, "ground_state": {"method": "r²SCAN", "program": "dft", "energy_above_hull_meV_per_atom": 84, "magnetic_order": "none"}, "notes_on_the_results": {"notes": ["By Löwdin's projections, As's p orbital along the axis of Vzz holds 1.20 electrons, and the two across it 1.20 each on average. These counts move charge from anions to cations, so they compare only between sites with like neighbours, and to about 0.03 electron. In our tests an imbalance of under 0.2 electron followed the gradient poorly.", "At Ta and Ru, a coarser mesh of k-points may change the gradient by up to a quarter, or by 0.04 × 10²¹ V/m² where it is small.", "Where the asymmetry is near 1, Vzz's sign and axis say little.", "The remaining notes are on the crystal's structure and ground state.", "The crystal lies 84 meV per atom above another structure of this formula, one built by analogy with a form of TaRuSb, in space group F-43m."]}, "run_times": {"this_property": ["r²SCAN single point with electric field gradients (12 atoms, 1,008 k-points): 15 s on 16 vCPUs (AMD EPYC).", "r²SCAN single point with electric field gradients (12 atoms, 480 k-points): 44 s on 4 vCPUs (Intel Xeon).", "r²SCAN single point (12 atoms, 480 k-points): 86 s on 4 vCPUs (Intel Xeon).", "Together these used 13 vCPU-minutes."]}}